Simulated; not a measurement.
{"material": "amorphous SiO₂/largely crystalline HfO₂ with an oxide layer of 75% Y and 25% Lu", "family": "dipole layers between amorphous silica and largely crystalline hafnia", "design": {"dopant": "Y", "codopant": "Lu", "share": 25}, "added_cations_1e14_per_cm2": {"Lu": 1.81, "Y": 5.44}, "method": "Learned potentials made this structure. NEP89 quenched the two films, and PET-MAD relaxed them, and then, with every mass set to 25 u, melted the middle of the stack at 5000 K, held it at 3200 K for 4.5 ps, cooled it to 1400 K in 9 ps and then to 100 K, and relaxed it. r²SCAN at 500 eV (PAW, Γ point, dipole correction) then relaxed it for up to 12 steps, towards 0.12 eV/Å. Atoms tagged 0 stayed where the potentials put them, and those tagged 2 moved as one body. The undoped stacks' and crystalline oxides' values were calculated beforehand in the DFT code, with the same PAW files. A threshold shift is the vacuum step of a blank, which is the same stack with a layer of HfO₂, less this stack's.", "check_against_measurements": "This method missed its check: for six elements, differences between mean shifts were 0.32 V off, where 0.25 was allowed and predicting no change gives 0.44. That supports a large change's direction, and not its size. The other quantities are unchecked. No measured shift was compared for Lu. Measured with Y alone, in other stacks: −0.14 V for 0.1 nm of its oxide, and −0.22 V for 0.7 nm (Zheng et al., IEEE Transactions on Electron Devices, 2022).", "limits": "There is no silicon channel, gate metal or fixed charge, and the layer was put at the interface by hand. The potentials have no explicit long-range electrostatics. PET-MAD's energies favour large dipoles more than r²SCAN's do, so it probably exaggerates differences between layers. The slab's free faces can set its gap. The melt's height is fixed by an assumed volume for each oxide, which the added thickness mostly repeats.", "note": "This is one small glass. Its step scatters from glass to glass by 0.6 to 1.2 V, depending on the layer, so only the mean of many is a prediction. A state's shares are as the DFT code divides it among the atoms, and another division would give other shares.", "zero_of_the_shifts": "The blank only adds HfO₂ to HfO₂, which should shift nothing, yet its vacuum step lies 0.26 ± 0.05 V from that of the stack with no layer, for an unknown cause. So the zero of these shifts is unsure by about that much, and those from the blank were mostly more negative than the measured ones.", "threshold_shift_of_all_cells_V": {"mean": -0.288, "standard_error": 0.077, "cells": 128, "mean_from_the_stack_with_no_layer": -0.024}, "r2SCAN": {"vacuum_step_hafnia_less_silica_eV": -0.91, "slab_gap_eV": 4.125, "highest_filled_state_shares": {"O": 0.92, "Si": 0.0, "Hf": 0.02, "Y": 0.02, "Lu": 0.04}, "lowest_empty_state_shares": {"O": 0.42, "Si": 0.0, "Hf": 0.58, "Y": 0.0, "Lu": 0.0}, "threshold_shift_V": -0.683, "largest_force_left_eV_per_angstrom": 0.222, "dopants": {"Lu": {"effective_coordination_number": 4.51, "oxygen_bond_angstrom": 2.191, "share_of_its_oxygens_on_Si": 0.4, "share_of_its_oxygens_on_Hf": 0.4}, "Y": {"effective_coordination_number": 5.35, "oxygen_bond_angstrom": 2.28, "share_of_its_oxygens_on_Si": 0.37, "share_of_its_oxygens_on_Hf": 0.63}}, "Si_O_Si_bridges": 43, "oxygens_on_one_Si": 10, "O_O_bonds": 0}, "structure_from_the_learned_potentials": {"cell_angstrom": [10.5, 10.5, 29.0], "elements": "O O O Si O O Si O O Si Si Si O O Si Si O Si O Si O Si Si Si O O Si O Si O O O Si Si O O Si O O Si O O Si O O O O O O O O O O Si O Si Si O O Si O O O O O O O O Si O O O O O O O Hf Hf Hf Hf Hf Hf O Hf O Hf O O O O Hf O Hf O O O Hf O O Hf O O O O O O Hf Hf O O O O Hf Hf O O O O O O O O O O Hf O O O O O Hf Hf Hf Hf O Hf O Hf O O O O O Hf Y O Y O Y O O O O Lu O O O O Lu O Y O Y Y", "tags": "10010000100000111011110111110010001010000100001011110011000110000111010121122221211111121222112222112211111121212121211121222121221122221212122111111111111111111111", "positions_angstrom": [[1.755, 8.958, 13.716], [1.394, 6.51, 7.377], [8.62, 4.161, 5.12], [0.245, 6.445, 10.916], [8.257, 10.079, 8.659], [5.277, 7.773, 5.592], [3.845, 8.242, 6.159], [9.301, 0.424, 6.558], [5.359, 8.194, 10.137], [4.896, 7.31, 8.87], [1.675, 0.043, 8.745], [8.517, 4.153, 8.248], [9.757, 8.275, 7.291], [2.667, 0.768, 7.708], [8.36, 0.087, 10.251], [7.663, 3.097, 10.554], [7.582, 3.768, 12.039], [6.628, 7.547, 6.445], [4.021, 6.128, 9.568], [3.501, 0.897, 10.92], [4.042, 1.93, 9.816], [6.568, 7.435, 13.742], [4.367, 3.67, 6.162], [5.718, 9.25, 11.302], [7.148, 6.299, 12.69], [8.934, 4.879, 14.086], [8.265, 5.136, 12.652], [0.537, 7.692, 11.938], [2.022, 5.938, 5.994], [6.277, 7.185, 8.012], [6.11, 8.65, 12.762], [3.202, 4.806, 6.028], [3.911, 0.792, 6.698], [8.727, 9.536, 7.209], [6.385, 2.734, 9.625], [3.847, 7.892, 7.763], [1.865, 7.549, 12.924], [3.892, 2.138, 5.74], [4.679, 3.568, 7.752], [0.535, 7.675, 8.098], [0.061, 2.708, 6.288], [9.532, 9.937, 11.111], [7.195, 4.681, 5.79], [7.486, 8.92, 6.378], [1.434, 8.998, 8.341], [0.747, 5.16, 5.278], [5.315, 6.903, 14.62], [3.81, 9.864, 5.917], [10.39, 7.033, 9.464], [8.464, 1.7, 10.662], [2.67, 0.93, 14.908], [3.172, 1.683, 12.269], [7.202, 4.192, 7.328], [10.064, 4.243, 5.939], [6.915, 10.185, 10.829], [3.242, 5.926, 10.991], [5.148, 2.332, 8.68], [7.341, 6.294, 5.729], [0.371, 0.977, 8.544], [2.34, 1.852, 13.63], [2.16, 0.176, 10.291], [2.702, 7.331, 5.405], [9.688, 4.899, 7.391], [8.979, 2.593, 8.364], [5.714, 4.137, 5.312], [1.62, 5.56, 10.775], [3.951, 4.811, 11.851], [9.666, 5.498, 11.735], [9.943, 1.676, 7.413], [3.156, 7.334, 11.909], [5.21, 1.019, 7.694], [4.446, 10.214, 11.43], [9.945, 0.918, 23.88], [1.792, 6.871, 18.599], [1.028, 1.546, 16.996], [1.196, 3.312, 21.864], [2.948, 4.729, 22.346], [1.195, 2.066, 23.452], [8.201, 7.311, 23.455], [5.319, 0.329, 18.384], [6.447, 4.73, 22.345], [7.907, 2.25, 19.851], [2.654, 3.362, 14.19], [8.374, 5.637, 19.19], [0.049, 2.198, 19.263], [1.746, 0.811, 18.953], [4.787, 3.63, 17.711], [8.207, 8.56, 21.873], [2.791, 2.372, 19.701], [1.197, 5.839, 22.065], [9.948, 9.975, 22.358], [1.199, 8.561, 21.872], [1.27, 3.793, 19.853], [0.588, 4.096, 15.726], [9.951, 8.607, 23.835], [2.947, 8.609, 23.828], [8.197, 2.064, 23.45], [2.945, 3.362, 23.821], [1.785, 6.136, 13.728], [1.304, 5.922, 16.929], [9.946, 3.36, 23.826], [4.696, 0.591, 22.062], [5.021, 8.806, 18.157], [7.325, 5.904, 17.288], [7.095, 7.245, 19.726], [4.77, 6.034, 19.025], [5.214, 7.802, 19.824], [10.132, 3.106, 17.215], [4.698, 5.843, 22.057], [5.516, 4.198, 15.302], [6.444, 3.36, 23.816], [8.694, 2.25, 16.123], [2.945, 9.977, 22.354], [8.297, 9.016, 19.556], [2.952, 6.166, 23.874], [9.758, 5.427, 17.517], [8.199, 0.587, 22.066], [6.655, 4.494, 20.208], [1.009, 9.55, 18.04], [6.357, 9.718, 20.194], [2.946, 0.921, 23.877], [9.908, 4.686, 20.247], [1.194, 0.589, 22.067], [4.694, 3.317, 21.862], [6.446, 9.978, 22.354], [5.952, 1.99, 19.571], [6.448, 6.167, 23.873], [0.265, 7.438, 16.046], [8.202, 3.312, 21.864], [8.199, 5.84, 22.062], [8.797, 7.051, 16.332], [4.703, 3.921, 19.668], [4.695, 2.067, 23.446], [4.7, 7.313, 23.452], [9.947, 6.165, 23.878], [9.948, 4.727, 22.35], [10.022, 9.816, 20.282], [1.198, 7.312, 23.456], [2.972, 4.799, 20.33], [6.449, 8.609, 23.826], [8.13, 0.554, 18.743], [4.698, 8.565, 21.87], [6.444, 0.92, 23.874], [0.994, 8.338, 19.655], [0.513, 4.267, 13.645], [2.59, 9.789, 20.153], [8.289, 0.112, 16.363], [8.233, 3.488, 18.371], [2.906, 2.826, 16.476], [3.498, 0.812, 17.781], [8.387, 8.655, 17.462], [8.265, 4.453, 9.786], [9.617, 7.359, 19.512], [6.72, 3.13, 16.599], [0.759, 1.81, 13.185], [9.899, 10.181, 14.879], [6.222, 0.968, 16.726], [1.575, 4.062, 17.919], [0.09, 10.22, 12.851], [7.77, 7.83, 14.778], [4.038, 5.144, 13.951], [3.102, 5.515, 16.12], [5.118, 5.977, 16.828], [1.301, 9.86, 15.859]]}, "structure_after_r2SCAN": {"cell_angstrom": [10.5, 10.5, 29.0], "elements": "O O O Si O O Si O O Si Si Si O O Si Si O Si O Si O Si Si Si O O Si O Si O O O Si Si O O Si O O Si O O Si O O O O O O O O O O Si O Si Si O O Si O O O O O O O O Si O O O O O O O Hf Hf Hf Hf Hf Hf O Hf O Hf O O O O Hf O Hf O O O Hf O O Hf O O O O O O Hf Hf O O O O Hf Hf O O O O O O O O O O Hf O O O O O Hf Hf Hf Hf O Hf O Hf O O O O O Hf Y O Y O Y O O O O Lu O O O O Lu O Y O Y Y", "tags": "10010000100000111011110111110010001010000100001011110011000110000111010121122221211111121222112222112211111121212121211121222121221122221212122111111111111111111111", "positions_angstrom": [[2.064, 8.564, 13.615], [1.394, 6.51, 7.377], [8.62, 4.161, 5.12], [0.342, 6.308, 10.797], [8.257, 10.079, 8.659], [5.277, 7.773, 5.592], [3.845, 8.242, 6.159], [9.301, 0.424, 6.558], [5.327, 8.197, 10.117], [4.896, 7.31, 8.87], [1.675, 0.043, 8.745], [8.517, 4.153, 8.248], [9.757, 8.275, 7.291], [2.667, 0.768, 7.708], [8.458, 0.003, 10.248], [7.678, 3.04, 10.566], [7.712, 3.734, 12.066], [6.628, 7.547, 6.445], [4.144, 6.008, 9.459], [3.561, 0.924, 10.851], [3.972, 2.003, 9.749], [6.517, 7.304, 13.579], [4.367, 3.67, 6.162], [5.764, 9.201, 11.286], [7.25, 6.383, 12.393], [8.939, 5.178, 14.019], [8.333, 5.203, 12.52], [0.702, 7.517, 11.846], [2.022, 5.938, 5.994], [6.277, 7.185, 8.012], [5.866, 8.542, 12.752], [3.202, 4.806, 6.028], [3.911, 0.792, 6.698], [8.727, 9.536, 7.209], [6.376, 2.678, 9.664], [3.847, 7.892, 7.763], [2.036, 7.183, 12.814], [3.892, 2.138, 5.74], [4.679, 3.568, 7.752], [0.535, 7.675, 8.098], [0.061, 2.708, 6.288], [9.776, 9.897, 10.889], [7.195, 4.681, 5.79], [7.486, 8.92, 6.378], [1.434, 8.998, 8.341], [0.747, 5.16, 5.278], [5.376, 6.475, 14.353], [3.81, 9.864, 5.917], [10.373, 6.997, 9.428], [8.439, 1.617, 10.68], [2.767, 0.524, 14.699], [3.279, 1.655, 12.237], [7.202, 4.192, 7.328], [10.064, 4.243, 5.939], [7.17, 9.889, 10.989], [3.317, 5.662, 10.821], [5.148, 2.332, 8.68], [7.341, 6.294, 5.729], [0.371, 0.977, 8.544], [2.38, 1.578, 13.564], [2.222, 0.141, 10.281], [2.702, 7.331, 5.405], [9.688, 4.899, 7.391], [8.979, 2.593, 8.364], [5.714, 4.137, 5.312], [1.682, 5.421, 10.515], [3.948, 4.46, 11.618], [9.769, 5.366, 11.626], [9.943, 1.676, 7.413], [3.292, 7.022, 11.777], [5.21, 1.019, 7.694], [4.652, 10.343, 11.25], [10.117, 0.364, 23.49], [1.88, 6.154, 18.366], [1.052, 0.855, 16.751], [1.368, 2.757, 21.474], [3.121, 4.174, 21.955], [1.368, 1.512, 23.062], [8.374, 6.756, 23.065], [5.416, -0.283, 18.046], [6.62, 4.175, 21.954], [8.104, 1.728, 19.444], [2.573, 3.037, 14.258], [8.544, 5.164, 18.801], [0.084, 1.65, 19.001], [1.671, 0.144, 18.756], [4.933, 3.065, 17.356], [8.379, 8.006, 21.482], [2.807, 1.807, 19.054], [1.37, 5.285, 21.675], [10.121, 9.42, 21.968], [1.372, 8.006, 21.482], [1.385, 3.28, 19.41], [0.201, 3.662, 15.401], [10.124, 8.053, 23.444], [3.119, 8.055, 23.438], [8.369, 1.509, 23.06], [3.118, 2.807, 23.43], [1.841, 5.706, 13.455], [1.399, 5.423, 16.605], [10.118, 2.805, 23.435], [4.869, 0.036, 21.671], [5.208, 8.16, 17.758], [7.446, 5.368, 16.869], [7.28, 6.738, 19.319], [4.96, 5.465, 18.723], [5.404, 7.25, 19.473], [10.16, 2.35, 16.804], [4.871, 5.289, 21.667], [5.682, 3.732, 14.952], [6.617, 2.806, 23.426], [8.723, 1.545, 15.692], [3.118, 9.423, 21.964], [8.496, 8.522, 19.138], [3.124, 5.612, 23.483], [9.86, 5.221, 17.264], [8.372, 0.032, 21.676], [6.857, 3.929, 19.819], [1.238, 8.863, 17.756], [6.504, 9.172, 19.793], [3.119, 0.366, 23.486], [10.047, 4.149, 19.857], [1.367, 0.034, 21.677], [4.867, 2.762, 21.471], [6.619, 9.423, 21.963], [6.116, 1.441, 19.161], [6.621, 5.612, 23.482], [0.409, 6.928, 15.647], [8.375, 2.757, 21.474], [8.372, 5.285, 21.671], [8.93, 6.438, 15.849], [4.927, 3.381, 19.3], [4.868, 1.512, 23.056], [4.872, 6.758, 23.061], [10.12, 5.61, 23.487], [10.121, 4.172, 21.959], [10.283, 9.355, 19.867], [1.371, 6.757, 23.066], [3.134, 4.156, 19.938], [6.622, 8.054, 23.435], [8.294, 0.03, 18.39], [4.87, 8.011, 21.479], [6.617, 0.366, 23.484], [1.15, 7.678, 19.366], [0.524, 3.911, 13.429], [2.791, 9.229, 19.842], [8.257, -0.652, 15.81], [8.395, 2.951, 17.909], [3.084, 2.041, 16.49], [3.558, 0.064, 17.466], [8.617, 8.096, 17.127], [8.233, 4.416, 9.788], [9.791, 6.867, 19.327], [6.812, 2.54, 16.224], [0.84, 1.496, 13.024], [10.082, 9.662, 14.555], [6.259, 0.369, 16.392], [1.533, 3.467, 17.423], [0.385, 9.843, 12.623], [7.654, 7.793, 14.649], [4.119, 4.636, 13.762], [3.229, 5.218, 15.837], [5.268, 5.571, 16.53], [1.454, 9.306, 15.649]]}, "run_times": ["melt and quench of 2 cells with the learned potential PET-MAD, 64 runs (164 atoms): 2,551 to 5,134 s each on 4 vCPUs (AMD EPYC, Intel Xeon).", "r²SCAN relaxation, 128 runs (164 atoms): 140 to 786 s each on 16 vCPUs (AMD EPYC, Intel Xeon).", "HSE06 single point, 4 runs (164 atoms): 558 to 772 s each on 16 vCPUs (AMD EPYC)."]}